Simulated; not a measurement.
{"formula": "CuInBi", "space_group": "F-43m", "property": "optical response and colour of a metal", "method": {"name": "r²SCAN", "program": "dft", "known_error": "In our tests on 21 metals, its reflectance near 633 nm missed the measured one by 4 percentage points in the median, but by 19 to 28 in copper, TiN and AuAl₂, and in an earlier test by 38 in VN."}, "notes": ["The spectrum is that of independent particles, without local fields or spin–orbit coupling. The free electrons' damping isn't calculated, but taken as 0.1 eV. The transitions between bands are smeared by 0.1 eV, and their lifetimes, which would smooth peaks and dips, are left out.", "A reflectance is a flat surface's at normal incidence, and the colour is that of its mirror reflection in daylight. They and ε are means over polarisations. The film is free-standing and has that mean ε, and the sunlight is AM1.5G. The sphere is far smaller than the wavelength, and a value for a range is a mean over photon energy.", "r²SCAN puts the filled d bands of Cu too high, so any transitions from them begin too low, in a true metal by some tenths of an eV.", "The lowest plasmon is taken as the first energy at which ε₁ rises through zero with an ε₂ under 2, or under 5 if that zero is sharp. The strongest peak of energy loss can lie far higher. Over 8 eV ε₁ often grazes zero, so the plasmon can be many eV wide, and another zero could have counted. Its energy hasn't been tested against measurement."], "values": {"unscreened_plasma_energy_of_free_electrons_eV": 7.76, "lowest_plasmon_eV": 12.48, "interband_onset_eV": null, "reflectance_percent": {"450 nm": 70, "550 nm": 75, "633 nm": 74, "650 nm": 75}, "permittivity_at_633_nm": {"ε1": -18, "ε2": 19}, "interband_ε2": {"0.5 eV": 22, "0.75 eV": 20, "1 eV": 33, "1.25 eV": 49, "1.5 eV": 31, "2 eV": 18, "3 eV": 7.4, "5 eV": 5.4}, "plasmonic_quality_−ε1/ε2_at_633_nm": 0.93, "colour_CIELAB": {"L*": 89, "a*": -1, "b*": 4, "C*": 4}, "sunlight_absorbed_by_an_opaque_piece_percent": 24, "daylight_through_a_10_nm_film_percent": 22, "absorption_of_a_small_sphere_in_water_um2_per_um3": {"400 to 700 nm": 16, "700 to 1350 nm": 2.6}, "mean_interband_ε2_from_800_to_2500_nm": 32}, "structure": {"cell": {"a": 6.572}, "sites": [["Cu", "4a", 0, 0, 0], ["In", "4c", 0.25, 0.25, 0.25], ["Bi", "4d", 0.75, 0.75, 0.75]], "relaxed_in": "r²SCAN", "starting_structure": "a calculated one from the Alexandria database"}, "ground_state": {"method": "r²SCAN", "program": "dft", "energy_above_hull_meV_per_atom": 141, "magnetic_order": "none"}, "notes_on_the_results": {"notes": ["With the transitions between bands, the lowest plasmon lies at 12.48 eV, where the mean ε₁ rises through zero and ε₂, with the free electrons' part, is 0.53.", "Up to 8 eV, the mean ε₂ of the transitions between bands has local peaks of 49 at 1.3 eV and 12 at 3.6 eV. It is already over 1 at 0.3 eV, the lowest energy that is looked at, so no onset is given. A clear window, in which it stays under 1 just above the plasmon, is looked for only where the plasmon lies under 5 eV.", "Between 0.5 and 5 eV, a small sphere of it in water absorbs with its most prominent peak at 3.16 eV, where its cross-section for each volume is 43 μm² per μm³ and ε is −4.3 + 7.8i. By 5 eV that cross-section has risen further, to 86. The sphere's plasmon needs ε₁ near −3.5 and a small ε₂."]}, "run_times": {"this_property": ["r²SCAN single point with independent-particle optics (3 atoms, 1,024 k-points, 45 bands, k·p interpolation between the k-points): 21 s on 4 vCPUs (AMD EPYC)."]}}